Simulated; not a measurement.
{"step": "cyclo[C(CHC)CCCHCHCH]* + O* → cyclo[C(CC)CCCHCHCH]* + OH*", "face": "Mo(321)", "about": "Part of a network of reactions for the thermal atomic layer deposition of Mo on itself. The slab was cut from the crystal at rev-vdW-DF2's lattice (a = 3.149 Å), and is 8.2 Å thick, with its lowest 45% of atoms held. It has narrow (110) terraces, between close-packed steps. In rev-vdW-DF2's tests of this slab with Cl, CO and an adatom, a finer k-mesh than the energies' moved an energy of adsorption by up to 0.02 eV (0.9%), a wider cell (where the site was the same) by 0.010 eV (0.5%), and more held layers by 0.007 eV (0.4%), where the percentages are of those energies' mean size.", "method": "Plane-wave PAW DFT in our DFT code. rev-vdW-DF2 made the structures and vibrations, from starts that learned potentials proposed, and r²SCAN+rVV10, optB88-vdW and RPBE are single points on those structures. optB88-vdW is close kin to rev-vdW-DF2, so their agreement shows little, and RPBE has no dispersion, so it binds large fragments too weakly. A star marks what is adsorbed. Each fragment is alone in its cell on a clean face, where a film that grows is crowded and rough. Energies are electronic, with no zero-point energy unless they say so. The slab is Mo66, with its lowest 30 atoms held, in a cell of 1.11 nm² by 25 Å, with a dipole correction. Its k-mesh is 2×2 shifted for structures and 3×3 for energies, which are extrapolated from a Gaussian smearing of 0.2 eV. Each energy had a search for lower electronic states. rev-vdW-DF2's also tested for a magnet, and the other methods have spin only where it found one. Wavenumbers are with the slab held still, so by the reduced mass the stretch of a bond to one of its atoms is too low, by up to about half where that atom is much the lighter. Reactants and products are each at their lowest found, and apart, from runs that aren't among those timed here. Atoms count as bonded within 1.22 times the sum of their covalent radii plus 0.1 Å, and hollows of different stacking aren't told apart.", "search": "The learned potential PET-MAD began 18 scans and 40 guesses with the bonds half made, and refined the lowest, which it also tried at 24 other places. Another learned potential climbed from 32 copies of the lowest tops. DFT tried 3 of the lowest paths, and a lower one may exist. Moves between sites and conformers are taken to be faster than the step. One calculator jumped between all these structures, which is the likely cause of any warning on its trajectory's energy.", "known_errors": ["Against 15 barriers of small molecules on Ru, Rh, Ir and NiAl, derived from measurements (three are those of functionals that match molecular beams, one of them RPBE), the mean absolute error was 0.41 eV (46% of the mean size) in rev-vdW-DF2, 0.50 (55%) in r²SCAN+rVV10, 0.35 (39%) in optB88-vdW and 0.16 (18%) in RPBE. On average rev-vdW-DF2 put the 7 from the gas 0.56 eV (77%) too low, the 5 splittings on the surface 0.29 eV (31%) too low and the 3 recombinations 0.28 eV (22%) too high. In rev-vdW-DF2, 29 differences between them of over 0.2 eV (0.87 on average) were 58% off, and 86% had the right sign. So rev-vdW-DF2 missed our pass mark (0.2 eV and 25%, with differences under 50% off and 85% right in sign). RPBE met it. Trends between faces are barely tested. No measured case had a halogen, a precursor or a large ligand, or was on Mo or a silicide.", "A random 162 steps were searched again on PET-MAD alone, about three times as hard and from another seed. In rev-vdW-DF2 its top was over 0.1 eV lower (about 14% of a typical barrier) in 24, and that much higher in 11. Only 10 of the lower ones were converged saddles that lead to the products, and those were at most 0.5 eV lower.", "As a test of the program alone, VASP made r²SCAN+rVV10 single points on the same structures for 1099 steps of smaller fragments without spin. Its barriers differed from our DFT code's by a mean 0.004 eV (0.6% of their mean size), and by at most 0.03."], "outcome": "The top is a saddle that was converged on DFT's forces, with a negative curvature along its mode. DFT relaxations from its two sides gave the structures before and after it. Those could stop at 0.05 eV/Å, so either may be a shelf and no true minimum.", "top_above_the_reactants_eV": {"rev-vdW-DF2": 1.82, "r²SCAN+rVV10": 1.94, "optB88-vdW": 1.83, "RPBE": 1.77, "range": "0.17 eV, 9% of their mean size (0.12 eV without RPBE)"}, "reaction_energy_eV": {"rev-vdW-DF2": 0.59, "r²SCAN+rVV10": 0.57, "optB88-vdW": 0.58, "RPBE": 0.48, "range": "0.11 eV, 20% of their mean size (0.02 eV without RPBE)", "signs": "agree"}, "rates": {"about": "By transition-state theory, at kT/h over the highest in free energy of the top and the two sides, with no tunnelling, diffusion or count of equivalent paths. Where two fragments meet, a constant is per site, and is to be multiplied by both coverages. The adsorbate's atoms vibrate harmonically on a rigid slab, with imaginary modes and those under 50 cm⁻¹ raised to that, which understates the entropy of what is loosely bound.", "°C": [200, 300, 400], "forward": {"rev-vdW-DF2_zero_point_change_to_the_top_eV": -0.13, "rev-vdW-DF2_prefactor_over_the_top_at_300_°C_per_s": "1.1e+13", "log10_rate_constant_per_s": {"rev-vdW-DF2": [-5.0, -1.8, 0.5], "r²SCAN+rVV10": [-6.3, -2.8, -0.4], "optB88-vdW": [-5.0, -1.8, 0.4], "RPBE": [-4.5, -1.3, 0.8], "range": [1.8, 1.5, 1.2], "range_without_RPBE": [1.3, 1.0, 0.9]}}, "backward": {"rev-vdW-DF2_zero_point_change_to_the_top_eV": -0.14, "rev-vdW-DF2_prefactor_over_the_top_at_300_°C_per_s": "5.1e+12", "log10_rate_constant_per_s": {"rev-vdW-DF2": [1.1, 3.1, 4.6], "r²SCAN+rVV10": [-0.4, 1.9, 3.6], "optB88-vdW": [0.9, 3.0, 4.4], "RPBE": [0.4, 2.6, 4.1], "range": [1.5, 1.2, 1.0], "range_without_RPBE": [1.5, 1.2, 1.0]}}}, "in_rev-vdW-DF2": {"apart": {"cyclo[C(CHC)CCCHCHCH]*": "C to 3 Mo (×2); C to 1 Mo (×5); C to 4 Mo", "O*": "O to 3 Mo", "cyclo[C(CC)CCCHCHCH]*": "C to 4 Mo; C to 3 Mo; C to 1 Mo (×4); C to 2 Mo (×2)", "OH*": "O to 2 Mo"}, "along_the_path": {"before": {"eV_against_the_top_on_the_structures_mesh": -1.79, "parting_C2–H3_Å": 1.1, "forming_H3–O13_Å": 2.83, "bonded": "C to 3 Mo (×2); C to 1 Mo (×5); C to 4 Mo; O to 2 Mo"}, "top": {"eV_against_the_top_on_the_structures_mesh": 0.0, "parting_C2–H3_Å": 1.58, "forming_H3–O13_Å": 1.25, "bonded": "C to 3 Mo (×3); H to 1 Mo; C to 1 Mo (×4); C to 2 Mo; O to 2 Mo"}, "after": {"eV_against_the_top_on_the_structures_mesh": -0.94, "parting_C2–H3_Å": 3.13, "forming_H3–O13_Å": 0.98, "bonded": "C to 3 Mo (×4); C to 1 Mo (×4); O to 2 Mo"}}, "at_the_top": {"bonds_to_the_slab_Å": {"C1–Mo(s)": [1.99, 2.15, 2.32], "C2–Mo(s)": [2.45, 2.53, 2.65], "H3–Mo(s)": [2.04], "C4–Mo(s)": [2.3], "C5–Mo(s)": [2.19, 2.23], "C6–Mo(s)": [2.19, 2.56, 2.57], "C7–Mo(s)": [2.31], "C9–Mo(s)": [2.51], "C11–Mo(s)": [2.35], "O13–Mo(s)": [2.03, 2.06]}, "own_bonds_Å": {"C1–C2": 1.42, "C2–C4": 1.47, "C4–C5": 1.49, "C5–C6": 1.46, "C6–C7": 1.46, "C7–C9": 1.42, "C4–C11": 1.42, "C9–C11": 1.44, "H3–O13": 1.25}, "bader_charge_e": -3.23, "bader_charges_e": {"C1": -0.8, "C2": -0.4, "C4": -0.11, "C5": -0.47, "C6": -0.49, "C7": -0.16, "C9": -0.14, "C11": -0.16, "O13": -1.08}, "work_function_eV": {"clean": 4.45, "with_it": 4.35}, "d_band_centre_of_the_bonded_atoms_when_clean_eV": -0.19, "largest_move_of_a_slab_atom_Å": 0.18, "wavenumbers_cm-1": "1638i 133 185 205 225 258 273 297 319 360 369 418 475 525 532 542 593 637 662 722 753 784 833 915 964 985 1070 1090 1119 1183 1216 1245 1317 1393 1415 1425 3028 3049 3072", "structure_Å": "C1 0.00 0.00 0.33; C2 -0.59 -1.07 1.03; H3 -1.99 -0.54 1.55; C4 0.41 -2.09 1.38; C5 1.66 -2.04 0.56; C6 2.62 -3.13 0.60; C7 2.42 -4.18 1.59; H8 3.28 -4.77 1.93; C9 1.18 -4.26 2.28; H10 1.05 -5.04 3.04; C11 0.18 -3.24 2.18; H12 -0.69 -3.29 2.84; O13 -3.22 -0.33 1.49; Mo(s) -0.79 -0.85 -1.49; Mo(s) 0.17 1.70 -0.69; Mo(s) 2.10 -0.26 -0.62; Mo(s) -0.81 -3.53 0.06; Mo(s) -2.76 -1.70 0.06; Mo(s) 1.21 -2.74 -1.51; Mo(s) 3.24 -4.55 -1.45; Mo(s) 4.17 -2.17 -0.60; Mo(s) 1.22 -5.42 0.06; Mo(s) -4.67 0.22 0.14"}}, "run_times": ["a search for a fragment's poses with the learned potential PET-MAD (78 atoms): 797 s on 16 vCPUs (Intel Xeon).", "a search for a step's saddles with the learned potential PET-MAD (79 atoms): 897 s on 16 vCPUs (Intel Xeon).", "rev-vdW-DF2 search for a saddle and its ends in our DFT code, with the learned potential PET-MAD choosing the steps, 2 runs (79 atoms): 881 to 1,045 s each on 16 vCPUs (Intel Xeon).", "rev-vdW-DF2 relaxation of a slab in our DFT code (66 atoms): 29 s on 16 vCPUs (AMD EPYC).", "rev-vdW-DF2 single point on a slab in our DFT code, with a search for lower electronic states, 3 runs (66 to 79 atoms): 16 to 300 s each on 16 vCPUs (AMD EPYC).", "r²SCAN+rVV10 single point on a slab in our DFT code, with a search for lower electronic states, 2 runs (66 to 79 atoms): 117 to 271 s each on 16 vCPUs (AMD EPYC, Intel Xeon).", "optB88-vdW single point on a slab in our DFT code, with a search for lower electronic states, 2 runs (66 to 79 atoms): 36 to 60 s each on 16 vCPUs (AMD EPYC).", "RPBE single point on a slab in our DFT code, with a search for lower electronic states, 2 runs (66 to 79 atoms): 34 to 99 s each on 16 vCPUs (AMD EPYC, Intel Xeon).", "searches for saddles and their ends with a learned potential, and not DFT (79 atoms): 18 s on one shared H100.", "rev-vdW-DF2 force constants of an adsorbate by finite differences in our DFT code, 3 runs (79 atoms): 410 to 1,210 s each on 16 vCPUs (AMD EPYC, Intel Xeon)."]}